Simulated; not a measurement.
{"formula": "SrCd2Sb2", "space_group": "P-3m1", "property": "spin–orbit splittings at the band edges", "method": {"name": "r²SCAN with spin–orbit coupling", "program": "dft", "known_error": "In our tests on 11 semiconductors with no atom heavier than tellurium, r²SCAN's split-off energies were typically 5% under the measured ones (in Carrier and Wei, arXiv:cond-mat/0403409), while its gaps are usually too narrow, and its spin splittings have had only one test against measurement (Sakano et al., arXiv:1205.3005)."}, "notes": ["The bands, and so the gap, were made self-consistent with spin–orbit coupling, with no atom moved.", "The crystal has an inversion, which with time reversal keeps every level twofold, so no band's spins are split.", "Coordinates of k are in the reciprocal axes of the conventional cell.", "The remaining notes are on the crystal's structure and ground state.", "The ground state's two gaps alone don't show whether spin–orbit coupling has inverted the bands.", "With spin–orbit coupling a gap in r²SCAN+rVV10 is usually too narrow, unless the bands are inverted, so it needn't be nearer the real one than the gap without."], "caution": "Some of these results are doubtful; see the notes after them.", "values": {"r²SCAN_gap_without_the_coupling_eV": 0.39, "r²SCAN_gap_with_the_coupling_eV": 0.17, "valence_top_at": "Γ", "conduction_bottom_at": "near k = (0, 0, 0.18)", "valence_spin_splitting_meV": 0, "valence_spin_splitting_coefficient_α_eV_Å": 0, "conduction_spin_splitting_meV": 0, "conduction_spin_splitting_coefficient_α_eV_Å": 0}, "structure": {"cell": {"a": 4.723, "c": 7.816}, "sites": [["Sr", "1a", 0, 0, 0], ["Cd", "2d", "1/3", "2/3", 0.3691], ["Sb", "2d", "1/3", "2/3", 0.7496]], "relaxed_in": "r²SCAN+rVV10", "starting_structure": "a measured one from the Crystallography Open Database"}, "ground_state": {"method": "r²SCAN+rVV10", "program": "dft", "energy_above_hull_meV_per_atom": 0, "magnetic_order": "none"}, "notes_on_the_results": {"notes": ["In so narrow a gap the coupling may have inverted the bands, which this calculation doesn't check.", "Without the coupling, the valence edge at Γ has three levels within 151 meV. With it, the second pair of levels there lies 155 meV lower than the first, and the third 712 meV lower. The closest fit to one threefold level has a split-off energy of 622 meV. That doesn't count as a value, since the coupling may have carried them past the other edge.", "Without the coupling, the conduction edge isn't a threefold level that lies clear of the other bands, so it gets no split-off energy.", "The remaining notes are on the crystal's structure and ground state.", "In r²SCAN+rVV10, a gap as narrow as this crystal's is often half the real one, or less."]}, "run_times": {"this_property": ["r²SCAN single point, 2 runs (5 atoms): 5 s (75 k-points) and 6 s (288 k-points) on 4 vCPUs (AMD EPYC).", "r²SCAN single point with band energies, 5 runs (5 atoms, 196 k-points): from 6 s (bands at 18 k-points) to 13 s (bands at 117 k-points) on 4 vCPUs (AMD EPYC), summing to 39 s.", "r²SCAN+SOC single point with band energies (5 atoms, 144 k-points, with a search for the band edges over many further k-points): 10 s on 16 vCPUs (AMD EPYC).", "Together these used 6.0 vCPU-minutes."]}}